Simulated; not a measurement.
{"formula": "CsDyCdTe3", "space_group": "Cmcm", "property": "band gap under pressure", "method": {"name": "r²SCAN+rVV10, from cells of slightly less and more volume with the shape and atoms relaxed, at 0 K", "program": "our DFT code", "known_error": "In our tests of r²SCAN on nine mostly stiff crystals without moments, the gap's dE/d ln V was on average 1.0 eV from the measured one and its dE/dP 7 meV per GPa, though a soft crystal's error per GPa can be many times that; none of those tests used our PAW files with 4f in the core."}, "notes": ["With 4f held in the core, the band edges are those of the other electrons, and the real crystal may have a 4f level between them.", "The slopes leave out spin–orbit coupling, which can change them.", "The remaining notes are on the crystal's structure and ground state.", "Dy is calculated as trivalent, with its 4f electrons held in the core, so their moment and levels are left out. Its PAW file is pslibrary's, regenerated with an added f projector that was set by agreement with VASP.", "The gap in r²SCAN+rVV10 is typically 20 to 30% too narrow, by our tests.", "With spin–orbit coupling a gap in r²SCAN+rVV10 is usually too narrow, so it needn't be nearer the real one than the gap without.", "The ground state's values with spin–orbit coupling are our DFT code's without it, plus the changes that VASP finds in r²SCAN, since our DFT code can't add it with our PAW files that hold 4f electrons in the core."], "caution": "Some of these results are doubtful; see the notes after them.", "structure": {"cell": {"a": 4.488, "b": 16.724, "c": 11.759}, "sites": [["Cs", "4c", 0, 0.2514, 0.25], ["Dy", "4a", 0, 0, 0], ["Cd", "4c", 0, 0.5412, 0.25], ["Te", "4c", 0, 0.9358, 0.25], ["Te", "8f", 0, 0.3753, 0.545]], "relaxed_in": "r²SCAN+rVV10", "starting_structure": "a calculated one from the Materials Project"}, "values": {"gap_slope_with_pressure_meV_per_GPa": -100, "gap_slope_with_log_volume_eV": 2.08, "least_direct_gap_slope_with_log_volume_eV": 0.99, "hydrostatic_bulk_modulus_GPa": 20.8}, "ground_state": {"method": "r²SCAN+rVV10", "program": "our DFT code", "energy_above_hull_meV_per_atom": 0, "band_gap_eV": 1.82, "band_gap_with_spin_orbit_eV": 1.57, "magnetic_order_without_4f_moments": "none"}, "notes_on_the_results": {"notes": ["With 2% less and more volume (steps of 0.02 in ln V), and the shape and atoms relaxed, the pressure changes by +0.43 and −0.40 GPa, which is a bulk modulus of 20.8 GPa. Each 1% of volume changes a by 0.21%, b by 0.60% and c by 0.20%.", "The r²SCAN+rVV10 gap changes by −43 meV when squeezed and by +40 meV when stretched, so dE/d ln V is 2.08 eV and dE/dP is −100.1 meV per GPa.", "The least direct gap changes by −21 meV when squeezed and by +18 meV when stretched, so its dE/d ln V is 0.99 eV and its dE/dP is −47.4 meV per GPa.", "A slope of under 1 eV in the volume is within the method's error, so even its sign is unsure.", "The remaining notes are on the crystal's structure and ground state.", "The ground state's band edges weren't searched for again with spin–orbit coupling, so its gap with that may be too wide."]}, "run_times": {"this_property": ["Our DFT code, r²SCAN+rVV10 relaxation in a fixed cell, 8 runs (12 atoms, 120 k-points): from 13 s (1 step) to 28 s (5 steps) on 16 vCPUs (AMD EPYC), summing to 2.7 min.", "Our DFT code, r²SCAN+rVV10 single point with band energies, 2 runs (12 atoms, 24 k-points, bands at 54 k-points): 12 s each on 16 vCPUs (AMD EPYC).", "Our DFT code, r²SCAN+rVV10 single point with band energies (12 atoms, 24 k-points, bands at 21 k-points): 20 s on 4 vCPUs (AMD EPYC).", "Together these used 50 vCPU-minutes."]}}